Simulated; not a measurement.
{"formula": "CsK2CeF6", "space_group": "R3", "property": "refractive index and optical absorption", "method": {"name": "r²SCAN+U by independent particles, moved to HSE06's gap, without excitons, local fields, phonons or spin–orbit coupling", "program": "dft", "known_error": "We have no test on magnets, and in our tests on 54 other crystals with direct gaps over 1.2 eV, it missed the refractive index measured below the gap by 3% on average."}, "notes": ["In a magnet one shift for all transitions is crude, and those within an ion's own shell, which colour many such crystals, are missing. r²SCAN+U misplaces the f levels of Ce, so the transitions from or to them are unreliable.", "Spin–orbit coupling, which is left out, splits a partly filled f shell, and may change the gap and this spectrum markedly.", "The onsets share the error of HSE06's gap. We have no test on such magnets, and in our tests on 44 magnetic insulators of 3d metals HSE06 missed the measured gap by 0.7 eV on average.", "The remaining notes are on the crystal's structure and ground state.", "In our tests on UO₂, CeO₂ and CeF₃, the gap in r²SCAN+U was about 1 to 3 eV too narrow (against the measured gaps in Chen and Kaltsoyannis, J. Phys. Chem. C 126, 11426, 2022; Lukens et al., Chemical Science, 2023; and Itoh et al., Journal of Luminescence, 2009).", "r²SCAN+U can choose the wrong magnetic order, or give one to a crystal that really has none."], "caution": "The crystal's structure or ground state is in some doubt; see the notes after the results.", "structure": {"cell": {"a": 6.697, "c": 17.315}, "sites": [["Cs", "3a", 0, 0, 0], ["K", "3a", 0, 0, 0.2175], ["K", "3a", 0, 0, 0.7292], ["Ce", "3a", 0, 0, 0.5177], ["F", "9b", 0.0347, 0.6877, 0.1252], ["F", "9b", 0.0979, 0.3948, 0.2738]], "relaxed_in": "r²SCAN+U (U = 1 eV on Ce)", "starting_structure": "a calculated one from the Alexandria database"}, "values": {"refractive_index_at_long_wavelengths": 1.42, "electronic_permittivity": 2.01, "refractive_index_at_589_nm": 1.43, "birefringence_at_long_wavelengths": 0.002, "birefringence_at_589_nm": 0.002, "abbe_number": 80, "onset_of_direct_absorption_at_1_per_μm_eV": 5.4, "onset_above_band_gap_eV": 1.6, "onset_of_direct_absorption_at_10_per_μm_eV": 9.12, "direct_absorption_at_589_nm_per_μm": 0, "efficiency_of_an_ideal_solar_cell_0.5_μm_thick_by_direct_absorption_percent": 0.0}, "ground_state": {"method": "r²SCAN+U", "program": "dft", "energy_above_hull_meV_per_atom": 46, "magnetic_order": "ferromagnetic", "kind_of_order_is_decided_in_this_method": false}, "notes_on_the_results": {"notes": ["Every transition is moved up by 1.63 eV, which makes the least direct gap 3.80 eV, as in HSE06. That is also its band gap.", "The transition across r²SCAN+U's least direct gap, at Γ, is forbidden or nearly so: its Kane energy 2|p|²/m is under 0.01 eV. No transition at that point up to 3.0 eV higher has a mean Kane energy of 1 eV.", "Direct absorption that is under 1 per μm, but can still matter in a thick piece, begins at the least direct gap of 3.80 eV.", "Some polarisation reaches 1 per μm at 5.35 eV, and at 5.44 eV all of them do, a spread of 0.09 eV. By axis, it is first reached at 5.44 eV across c and 5.35 eV along c.", "Up to 11 eV, the mean ε₂, smoothed by 0.1 eV, has peaks of 0.19 at 5.8 eV and 0.91 at 9.5 eV.", "The remaining notes are on the crystal's structure and ground state.", "The magnetic order is undecided, since the lowest states are too close to rank with confidence."]}, "run_times": {"this_property": ["HSE06 single point with band energies (10 atoms, 3×3×3 k-mesh, bands at 3 k-points, spin-polarised): 1.8 min on 16 vCPUs (Intel Xeon).", "r²SCAN+U single point with independent-particle optics, 2 runs (10 atoms, 6×6×6 k-mesh, spin-polarised): 45 s (1 k-point for the optics, 30 empty bands) and 6.7 min (55 empty bands, k·p interpolation between the k-points) on 16 vCPUs (Intel Xeon).", "Together these used 2.5 vCPU-hours."]}}